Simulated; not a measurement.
{"formula": "CaPu2Cl8", "space_group": "C2/m", "property": "effective masses", "method": {"name": "r²SCAN+rVV10 without spin–orbit coupling or phonons, as the bare bands' conductivity masses, averaged over each edge's carriers at 300 K", "program": "The DFT code and BoltzTraP2 26.3.1"}, "notes": ["A carrier's mass is the harmonic mean over directions.", "The distance to the next band is the least at one k-point, among the states within 0.1 eV of the edge.", "The masses are averaged over magnetic domains.", "The moments are held in their order, which a real crystal may have lost at 300 K. Another order, even of nearly the same energy, can halve or double a heavy mass.", "Values are capped at 50 mₑ. A heavier mass is only rough, and the interpolation's noise can make it far too light.", "In reality an actinide's 5f bands are much changed by spin–orbit coupling and by correlation, which are left out, so the figures for any edge that is made of them are only a rough guide.", "The remaining notes are on the crystal's structure and ground state.", "A partly filled 5f shell has several states in r²SCAN, and a calculation can end in one that is up to 0.1 eV per atom above the lowest, with another gap and another ranking of the magnetic orders.", "r²SCAN puts the filled 5f levels of plutonium too high and the empty ones too low, so the real gap may be much wider than r²SCAN's, as it was by 1.5 to 2 eV in our tests of three dioxides.", "r²SCAN+rVV10 can choose the wrong magnetic order, or give one to a crystal that really has none."], "caution": "Some of these results are doubtful; see the notes after them.", "values": {"electron_mass_mₑ": "over 50", "electron_masses_by_direction_mₑ": {"at 5° from the normal to the bc plane": "over 50", "along b": "over 50", "at 5° from c": "over 50"}, "electron_mass_within_layers_mₑ": "over 50", "electron_density_of_states_mass_mₑ": 33, "effective_density_of_conduction_states_at_300_K_per_cm3": 4.7e+21, "distance_to_the_next_conduction_band_of_its_spin_eV": 0.0, "hole_mass_mₑ": "over 50", "hole_masses_by_direction_mₑ": {"at 3° from the normal to the ab plane": "over 50", "along b": "over 50", "at 3° from a": "over 50"}, "hole_mass_within_layers_mₑ": "over 50", "hole_density_of_states_mass_mₑ": 27, "effective_density_of_valence_states_at_300_K_per_cm3": 3.6e+21, "distance_to_the_next_valence_band_of_its_spin_eV": 0.0}, "structure": {"cell": {"a": 20.026, "b": 4.015, "c": 7.156, "beta": 90.7}, "sites": [["Ca", "2a", 0, 0, 0], ["Pu", "4i", 0.3409, 0, 0.6698], ["Cl", "4i", 0.1093, 0, 0.5464], ["Cl", "4i", 0.1375, 0, 0.0456], ["Cl", "4i", 0.263, 0, 0.3148], ["Cl", "4i", 0.4828, 0, 0.7514]], "relaxed_in": "r²SCAN+rVV10", "starting_structure": "a calculated one from the Alexandria database"}, "ground_state": {"method": "r²SCAN+rVV10", "program": "dft", "energy_above_hull_meV_per_atom": 46, "magnetic_order": "antiferromagnetic"}, "notes_on_the_results": {"notes": ["Electrons: 160 mₑ at 5° from the normal to the bc plane, 200 along b and 290 at 5° from c, with a harmonic mean of 200. Within the layers the mass runs from 180 mₑ at 16° from [101] to 200 along b, with a harmonic mean of 190. Their density-of-states mass, with all bands and valleys, is 32.6 mₑ. At the edge's own wavevector, the next band of its spin lies 0.03 eV higher. Among the states within 0.1 eV of the edge, that vertical distance falls to zero.", "Holes: 150 mₑ at 3° from the normal to the ab plane, 530 along b and 880 at 3° from a, with a harmonic mean of 310. Within the layers the mass runs from 310 mₑ at 16° from [101] to 530 along b, with a harmonic mean of 390. Their density-of-states mass, with all bands and valleys, is 27.3 mₑ. At the edge's own wavevector, the next band of its spin lies 0.02 eV lower. Among the states within 0.1 eV of the edge, that vertical distance falls to zero.", "The gap of these bands, 0.87 eV, is well under HSE06's, 3.45, so their edges may be other states than the real ones, or have other shapes.", "The magnetic cell is twice as large as the crystal's primitive cell. That folds the bands, so the next band can be the same one, brought from another wavevector.", "A check of the slopes at some points suggests that the interpolation makes the electrons about 10% too heavy.", "The remaining notes are on the crystal's structure and ground state.", "The ground state's moments on plutonium are the spins alone, without the orbital moments that spin–orbit coupling brings. The real moments on plutonium, and their order, may be quite different, or they may vanish."], "on_the_method": {"known_error": "We have no test on magnets or on bands as narrow as its electrons' and holes', whose masses depend strongly on the functional, and whose real carriers often hop as small polarons."}}, "run_times": {"this_property": ["r²SCAN+rVV10 single point with band energies, 5 runs (22 atoms, 80 k-points, spin-polarised): from 2.5 min (bands at 46 k-points) to 13 min (bands at 320 k-points) on 16 vCPUs (Intel Xeon), summing to 34 min.", "BoltzTraP2, band interpolation and Boltzmann transport (22 atoms, 16 bands, 46 irreducible k-points): 6 s on 4 vCPUs (AMD EPYC).", "Together these used 9.1 vCPU-hours."]}}